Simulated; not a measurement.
{"formula": "Mg5Ga4Al4", "space_group": "I4/m", "property": "relaxed structure and formation energy", "method": {"name": "r²SCAN", "program": "dft", "known_error": "On alloys and other crystals with few anions or none in our tests, it missed measured formation enthalpies by 0.05 eV per atom and volumes by 1.5% on average. Its competing phases and elements may have used any of our builds. Put on one zero, their energies agreed within 0.13 meV per atom in nine of ten, but about one magnetic run in fifty ended in another state."}, "notes": ["A learned potential took the relaxation's first steps, and DFT finished it. No distortion of lower symmetry was looked for, except any that an order of spins or orbitals brings, so the crystal may be unstable against one.", "The hull is built from a list of measured and predicted phases of these elements, in the same method. Most of those were relaxed by a learned potential and then loosely by DFT, which in a few left the potential's cell as it was.", "The states at the Fermi level are averaged over about 0.1 eV.", "A label such as Mg1 counts that element's sites, in the structure's order.", "The formation energy is relative to hcp Mg, α-Ga and fcc Al.", "Our list of phases has no other structure of this formula, so none was compared."], "structure": {"cell": {"a": 11.032, "c": 3.995}, "sites": [["Mg", "2a", 0, 0, 0], ["Mg", "8h", 0.2963, 0.3707, 0], ["Ga", "8h", 0.062, 0.2452, 0], ["Al", "8h", 0.1014, 0.5825, 0]], "relaxed_in": "r²SCAN", "before_relaxation": {"source": "a calculated one from the Alexandria database", "space_group": "I4/m", "cell": {"a": 10.985, "c": 4.157}, "sites": [["Mg", "2a", 0, 0, 0], ["Mg", "8h", 0.2975, 0.3713, 0], ["Ga", "8h", 0.0628, 0.2452, 0], ["Al", "8h", 0.1034, 0.5806, 0]]}}, "values": {"formation_energy_eV_per_atom": -0.089, "energy_above_hull_meV_per_atom": 28, "cohesive_energy_eV_per_atom": 2.73, "band_gap_eV": 0.0, "states_at_fermi_level_per_eV_per_atom": 0.35, "unenhanced_sommerfeld_coefficient_mJ_per_K2_per_mol_of_atoms": 0.82, "density_g_per_cm3": 3.47, "volume_Å3_per_atom": 18.7, "magnetic_order": "none", "dimensions_of_bonding": 3, "is_polar": false, "nearest_neighbours_Å": {"Ga–Al": 2.62, "Mg–Ga": 2.79}, "neighbours": {"Mg1": "4 Ga at 2.79 Å and 8 Mg at 3.33 Å [distorted cuboctahedron]", "Mg2": "5 Ga (2 at 2.84, 1 at 2.93 and 2 at 2.94 Å), 4 Al (2 at 3.11, 1 at 3.17 and 1 at 3.26 Å) and 4 Mg (2 at 3.33 and 2 at 3.48 Å)", "Ga": "3 Al (1 at 2.62 and 2 at 2.63 Å) and 6 Mg at 2.79 to 2.94 Å", "Al": "3 Ga (1 at 2.62 and 2 at 2.63 Å), 5 Al (4 at 2.85 and 1 at 2.88 Å) and 4 Mg (2 at 3.11, 1 at 3.17 and 1 at 3.26 Å)"}, "shortest_distances_of_other_pairs_Å": {"Ga–Ga": 3.95}, "lowest_mixture_of_other_formulas": [{"formula": "MgGaAl", "space_group": "Pnma", "share_of_atoms": 0.692, "formation_energy_eV_per_atom": -0.119, "structure_is_from": "Alexandria"}, {"formula": "Mg2Ga", "space_group": "P-62c", "share_of_atoms": 0.231, "formation_energy_eV_per_atom": -0.154, "structure_is_from": "the Materials Project"}, {"formula": "Al", "share_of_atoms": 0.077}], "energy_above_that_mixture_meV_per_atom": 28}, "notes_on_the_results": {"notes": ["The relaxed crystal is itself among the listed phases, one from Alexandria.", "No moments survive from a start with parallel spins."]}, "run_times": {"relaxation_and_ground_state": ["The learned potential PET-MAD, first guess at the structure, which DFT may not use (13 atoms): 13 s on 4 vCPUs (AMD EPYC).", "r²SCAN single point, 2 runs (13 atoms): 8 s (160 k-points, light settings) and 16 s (48 k-points, spin-polarised) on 4 vCPUs (AMD EPYC).", "r²SCAN single point, 2 runs (13 atoms): 7 s (375 k-points) and 8 s (160 k-points, spin-polarised, light settings) on 16 vCPUs (AMD EPYC).", "r²SCAN relaxation, 2 runs (13 atoms): 12 s (160 k-points, 10 steps) and 23 s (375 k-points, 11 steps) on 16 vCPUs (AMD EPYC).", "r²SCAN single point with band energies (13 atoms, 180 k-points, bands at 166 k-points): 12 s on 16 vCPUs (AMD EPYC).", "Together these used 19 vCPU-minutes."]}}